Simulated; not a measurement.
{"formula": "V2O5", "space_group": "P2_1/m", "property": "phonon spectrum", "method": {"name": "harmonic phonons by finite displacements in r²SCAN+rVV10", "program": "The DFT code for the forces and phonopy 4.13 for the interpolation, with our own scripts for the force constants and sums", "known_error": "In our tests of r²SCAN on insulators without moments, the highest optical frequency at Γ, without any longitudinal shift, was typically 1.3% from the measured one (91 crystals) and the entropy at 298 K 1.2% (62), with nine in ten within about 6 and 4%, but one soft polar mode was 30% too low."}, "notes": ["The force constants are from frozen waves at 12 distinct wavevectors, on a superlattice that is at least 12 Å across.", "The LO–TO splitting is from Born charges and ε∞ found by perturbation theory with r²SCAN.", "The optical frequencies at Γ are without the shift of the longitudinal modes.", "The sums over the modes are given whether or not the crystal survives to each temperature, and leave out anharmonicity and thermal expansion.", "An instability between the calculated wavevectors could be missed, as could a weak one to a uniform strain.", "The Debye temperature is that of a Debye spectrum with the same mean frequency, and can lie far from the usual one, which rests on the sound waves.", "Wavevectors q are in the reciprocal axes of the conventional cell.", "The remaining notes are on the crystal's structure and ground state.", "The measured crystal that matches it was made under high pressure, and may be only metastable at normal pressure.", "A real form can lie above another if it is made at high pressure or temperature. DFT can also misrank two forms, as r²SCAN puts rutile above anatase, and hcp Co above bcc.", "The gap in r²SCAN+rVV10 is typically 20 to 30% too narrow, by our tests."], "caution": "Some of these results are doubtful; see the notes after them.", "values": {"has_imaginary_modes": false, "highest_frequency_cm-1": 1123, "optical_frequencies_at_gamma_cm-1": [100, 111, 125, 160, 182, 196, 213, 220, 229, 233, 244, 248, 260, 270, 280, 293, 294, 312, 314, 326, 336, 351, 360, 439, 464, 486, 493, 508, 521, 576, 593, 624, 672, 737, 745, 958, 981, 1087, 1100], "highest_longitudinal_frequency_at_gamma_cm-1": 1123, "frequencies_at_zone_boundary_cm-1": {"q = (0, 0, 1/2)": [51, 53, 60, 81, 95, 127, 157, 172, 201, 212, 224, 225, 234, 246, 252, 255, 261, 277, 289, 309, 312, 312, 326, 338, 354, 360, 441, 464, 487, 498, 521, 540, 570, 599, 624, 672, 739, 766, 980, 980, 1103, 1118], "q = (1/2, 0, 1/2)": [75, 86, 97, 110, 134, 150, 160, 172, 187, 211, 223, 243, 254, 267, 275, 276, 277, 277, 278, 298, 309, 315, 329, 329, 360, 376, 454, 458, 490, 500, 521, 525, 608, 612, 630, 669, 766, 813, 966, 1025, 1090, 1114], "q = (1/2, 0, 0)": [78, 88, 88, 90, 144, 153, 164, 172, 186, 219, 226, 240, 248, 264, 265, 274, 282, 283, 289, 302, 307, 315, 329, 334, 363, 381, 455, 458, 490, 493, 517, 526, 602, 617, 630, 669, 765, 824, 988, 1021, 1100, 1101], "q = (0, 1/2, 1/2)": [114, 114, 148, 148, 172, 172, 183, 183, 206, 206, 229, 229, 250, 250, 276, 276, 297, 297, 328, 328, 394, 394, 410, 410, 430, 430, 463, 463, 481, 481, 498, 498, 644, 644, 774, 774, 803, 803, 962, 962, 1080, 1080], "q = (0, 1/2, 0)": [117, 117, 160, 160, 170, 170, 179, 179, 190, 190, 239, 239, 251, 251, 276, 276, 294, 294, 329, 329, 395, 395, 411, 411, 430, 430, 462, 462, 482, 482, 498, 498, 643, 643, 774, 774, 805, 805, 962, 962, 1079, 1079], "q = (1/2, 1/2, 0)": [126, 126, 144, 144, 177, 177, 180, 180, 234, 234, 241, 241, 250, 250, 277, 277, 283, 283, 363, 363, 370, 370, 402, 402, 442, 442, 465, 465, 484, 484, 511, 511, 638, 638, 737, 737, 838, 838, 967, 967, 1080, 1080], "q = (1/2, 1/2, 1/2)": [137, 137, 145, 145, 163, 163, 187, 187, 233, 233, 236, 236, 252, 252, 273, 273, 288, 288, 364, 364, 371, 371, 400, 400, 444, 444, 462, 462, 484, 484, 511, 511, 640, 640, 737, 737, 837, 837, 966, 966, 1081, 1081]}, "dispersion_cm-1": {"(ζ, 0, 0)": {"ζ = 0": [0, 0, 0, 100, 111, 125, 160, 182, 212, 213, 229, 233, 244, 247, 260, 263, 270, 280, 293, 312, 314, 322, 336, 339, 360, 412, 439, 465, 486, 493, 508, 521, 593, 605, 624, 672, 745, 845, 981, 1030, 1099, 1100], "ζ = 1/4*": [40, 55, 85, 105, 130, 133, 158, 173, 187, 220, 228, 242, 246, 257, 262, 270, 271, 288, 292, 309, 310, 315, 331, 339, 359, 399, 448, 461, 486, 495, 514, 523, 597, 611, 627, 670, 753, 835, 984, 1026, 1099, 1100], "ζ = 1/2": [78, 88, 88, 90, 144, 153, 164, 172, 186, 219, 226, 240, 248, 264, 265, 274, 282, 283, 289, 302, 307, 315, 329, 334, 363, 381, 455, 458, 490, 493, 517, 526, 602, 617, 630, 669, 765, 824, 988, 1021, 1100, 1101]}, "(0, ζ, 0)": {"ζ = 0": [0, 0, 0, 100, 111, 128, 160, 182, 196, 213, 220, 233, 240, 244, 248, 260, 280, 293, 294, 307, 314, 326, 336, 350, 351, 360, 439, 486, 493, 507, 521, 576, 593, 619, 672, 737, 745, 857, 958, 981, 1087, 1100], "ζ = 1/4": [87, 93, 108, 153, 167, 183, 184, 198, 208, 218, 223, 227, 240, 244, 250, 265, 294, 300, 316, 327, 351, 351, 359, 382, 409, 411, 433, 434, 463, 472, 502, 533, 622, 647, 757, 768, 773, 836, 959, 975, 1081, 1091], "ζ = 1/2": [117, 117, 160, 160, 170, 170, 179, 179, 190, 190, 239, 239, 251, 251, 276, 276, 294, 294, 329, 329, 395, 395, 411, 411, 430, 430, 462, 462, 482, 482, 498, 498, 643, 643, 774, 774, 805, 805, 962, 962, 1079, 1079]}, "(0, 0, ζ)": {"ζ = 0": [0, 0, 0, 100, 111, 125, 160, 182, 199, 213, 221, 229, 233, 244, 248, 260, 270, 280, 293, 296, 312, 314, 326, 336, 353, 360, 439, 465, 486, 498, 521, 540, 581, 593, 624, 672, 745, 762, 980, 981, 1100, 1119], "ζ = 1/4*": [33, 33, 40, 93, 105, 125, 159, 178, 200, 212, 223, 226, 234, 245, 247, 260, 268, 273, 292, 304, 312, 313, 326, 337, 353, 360, 440, 464, 486, 498, 521, 540, 575, 597, 624, 672, 741, 764, 980, 981, 1101, 1119], "ζ = 1/2": [51, 53, 60, 81, 95, 127, 157, 172, 201, 212, 224, 225, 234, 246, 252, 255, 261, 277, 289, 309, 312, 312, 326, 338, 354, 360, 441, 464, 487, 498, 521, 540, 570, 599, 624, 672, 739, 766, 980, 980, 1103, 1118]}}, "density_of_states": {"bin_width_cm-1": 100, "percent_of_modes": [3, 17, 24, 15, 14, 5, 6, 5, 3, 4, 5, 1]}, "mean_frequency_cm-1": 425, "mean_frequency_by_element_cm-1": {"V": 354, "O": 454}, "debye_temperature_of_the_mean_frequency_K": 816, "widest_gap_cm-1": 84, "branch_groups": [{"branches": 38, "range_cm-1": [0, 870], "kinetic_energy_percent": {"O": 71, "V": 29}}, {"branches": 2, "range_cm-1": [954, 1050], "kinetic_energy_percent": {"O": 81, "V": 19}}, {"branches": 2, "range_cm-1": [1078, 1123], "kinetic_energy_percent": {"O": 76, "V": 24}}], "zero_point_energy_meV_per_atom": 79.1, "vibrational_free_energy_meV_per_atom": {"50 K": 79, "100 K": 78, "200 K": 71, "298 K": 57, "600 K": -19, "1000 K": -174}, "vibrational_entropy_J_per_K_mol_atoms": {"50 K": 0.7, "100 K": 3.4, "200 K": 10.4, "298 K": 16.7, "600 K": 30.9, "1000 K": 42.8}, "isochoric_heat_capacity_J_per_K_mol_atoms": {"50 K": 1.8, "100 K": 6.6, "200 K": 13.8, "298 K": 17.7, "600 K": 22.4, "1000 K": 23.9}, "isochoric_specific_heat_at_298_K_J_per_g_K": 0.681, "mean_on_site_force_constant_N_per_m": {"V": 573, "O": 264}, "rms_displacement_along_one_axis_at_298_K_Å": null, "rms_displacement_along_one_axis_at_0_K_Å": null, "rms_displacement_by_axis_at_298_K_Å": null}, "measured": ["Measured on V2O5 (Pmmn): heat capacity 130 J/(mol K) (298 K).", "Measured on V2O5 (Pmmn): heat capacity 18.5 J/(K·mol of atoms) (298 K).", "Measured on V2O5 (Pmmn): heat capacity 127.7 J/(mol K) (298 K).", "Measured: highest zone-centre phonon 1017 cm⁻¹ (powder, Raman spectroscopy).", "Measured on V2O5 (Pmmn): standard entropy 131 J/(mol K), or 18.71 J/(K·mol of atoms) (298.15 K, evaluated compilation).", "Measured on V2O5 (Pmmn): standard entropy 18.7 J/(K·mol of atoms) (298.15 K).", "Measured on V2O5 (Pmmn): standard entropy 18.71 J/(K·mol of atoms) (298.15 K, evaluated compilation)."], "structure": {"cell": {"a": 6.261, "b": 3.537, "c": 7.043, "beta": 90.46}, "sites": [["V", "2e", 0.1953, 0.25, 0.4002], ["V", "2e", 0.742, 0.25, 0.2181], ["O", "2e", 0.0369, 0.25, 0.1983], ["O", "2e", 0.261, 0.25, 0.6958], ["O", "2e", 0.4397, 0.25, 0.3242], ["O", "2e", 0.6765, 0.25, 0.0038], ["O", "2e", 0.8542, 0.25, 0.5325]], "relaxed_in": "r²SCAN+rVV10", "starting_structure": "a measured one from the Crystallography Open Database"}, "ground_state": {"method": "r²SCAN+rVV10", "program": "dft", "energy_above_hull_meV_per_atom": 16, "magnetic_order": "none"}, "notes_on_the_results": {"notes": ["No mode is imaginary at the wavevectors that were calculated. Between them the interpolation dips to 13i cm⁻¹ in a few modes, which is probably its own error. Calculated directly at q = (1/8, 0, 1/8), where it gave 13i, the lowest mode is 24 cm⁻¹.", "The zone's boundary is listed only where a wave doubles the cell. The softest mode there has 58% of its kinetic energy on V and 42% on O, and moves the atoms mostly along b.", "The displacements are unsettled and may be far off, and the sums at 50 to 200 K are less sure than the rest, since they rest on the longest waves, which the interpolation makes too soft.", "The dispersion's lines are in the reciprocal axes of the conventional cell, and run from Γ up to the wave that doubles the primitive cell. A point with * is interpolated, which is least sure for the lowest branches, and can make a real mode imaginary. At ζ = 0 the longitudinal modes have their shift for that direction. Here the interpolation may well make the lowest modes too soft.", "The remaining notes are on the crystal's structure and ground state.", "The crystal lies 16 meV per atom above another structure of this formula, one from our own calculations in space group P4/n."]}, "run_times": {"this_property": ["r²SCAN+rVV10 single point, 179 runs: from 6 s (14 atoms, 224 k-points) to 3.3 min (112 atoms, 28 k-points) on 16 vCPUs (AMD EPYC), summing to 2.0 h.", "r²SCAN DFPT permittivity and Born charges with their ground state (14 atoms, 96 k-points, further k-points of its own for the field's response): 10 s on 16 vCPUs (AMD EPYC).", "phonopy, phonon spectrum and thermal properties from given force constants (14 atoms): 13 s on 4 vCPUs (Intel Xeon).", "phonopy, phonon density of states from given force constants (14 atoms): 6 s on 4 vCPUs (Intel Xeon).", "phonopy, phonon dispersion from given force constants (14 atoms): 1 s on 4 vCPUs (Intel Xeon).", "Together these used 32 vCPU-hours."]}}